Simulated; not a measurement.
{"formula": "SmCu2Sn2", "space_group": "P4/nmm", "property": "Bader charges", "method": {"name": "r²SCAN, with Bader's analysis of the density", "program": "our DFT code", "known_error": "In our tests on ten compounds of lanthanides with 4f in the core, our DFT code's charge on the lanthanide was 0.03 to 0.08 e higher than VASP's, and no other element's differed by more."}, "notes": ["Sites are numbered by element in the order of the structure's list, and are given only where an element's atoms differ by 0.05 e or more.", "A Bader charge is not an oxidation state: in a salt it's usually smaller, and in an alloy it also counts how the atoms share the space.", "Our own script averages the atoms' charges, and gives any maximum of the density on a bond between two like atoms of a non-metal or metalloid to those atoms.", "Electrons between the atoms, as in an electride, count as an atom's unless the density has a maximum there.", "The values leave out spin–orbit coupling.", "The remaining notes are on the crystal's structure and ground state.", "Sm is calculated as trivalent, with its 4f electrons held in the core, so their moment and levels are left out. Its PAW file is pslibrary's, regenerated with an added f projector that was set by agreement with VASP.", "r²SCAN puts grey tin, the reference for Sn, about 0.1 eV per atom too far below white tin, the metal (against the real difference in Mehl et al., arXiv:2010.07168). So a metal's formation energy can be about 0.1 eV too high for each Sn atom, as our fit to measured intermetallics also finds, with a wide scatter. That changes its energy above the hull only where elemental Sn is a competing phase.", "The ground state's values with spin–orbit coupling are our DFT code's without it, plus the changes that VASP finds in r²SCAN, since our DFT code can't add it with our PAW files that hold 4f electrons in the core."], "caution": "The crystal's structure or ground state is in some doubt; see the notes after the results.", "values": {"mean_charges_e": {"Sm": 1.55, "Cu": -0.45, "Sn": -0.33}, "charges_of_unlike_sites_e": {"Cu1": -0.38, "Cu2": -0.51, "Sn1": -0.2, "Sn2": -0.46}, "mean_basin_volumes_Å3": {"Sm": 20.6, "Cu": 16.6, "Sn": 24.5}}, "structure": {"origin_choice": 2, "cell": {"a": 4.412, "c": 10.563}, "sites": [["Sm", "2c", 0.25, 0.25, 0.2371], ["Cu", "2a", 0.75, 0.25, 0], ["Cu", "2c", 0.25, 0.25, 0.6364], ["Sn", "2b", 0.75, 0.25, 0.5], ["Sn", "2c", 0.25, 0.25, 0.8728]], "relaxed_in": "r²SCAN", "starting_structure": "a calculated one from the Materials Project"}, "ground_state": {"method": "r²SCAN", "program": "our DFT code", "energy_above_hull_meV_per_atom": 4, "magnetic_order_without_4f_moments": "none"}, "notes_on_the_results": {"notes": ["The remaining notes are on the crystal's structure and ground state.", "Learned potentials relaxed some other structures of this formula and put them higher, and DFT didn't calculate them, so one may still be lower."]}, "run_times": {"this_property": ["Our DFT code, r²SCAN single point with Bader charges (10 atoms, 432 k-points): 45 s on 4 vCPUs (AMD EPYC)."]}}